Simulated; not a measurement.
{"formula": "FeF3", "space_group": "Cmcm", "property": "refractive index and optical absorption", "method": {"name": "r²SCAN+U by independent particles, moved to HSE06's gap, without excitons, local fields, phonons or spin–orbit coupling", "program": "dft", "known_error": "We have no test on magnets, and in our tests on 54 other crystals with direct gaps over 1.2 eV, it missed the refractive index measured below the gap by 3% on average."}, "notes": ["In a magnet one shift for all transitions is crude, and those within an ion's own shell, which colour many such crystals, are missing. Its magnetic order, with its orbitals, has less symmetry than the given structure, and so adds to any difference between polarisations. Domains, or warmth, would average that part out.", "The onsets share the error of HSE06's gap. In our tests on 44 magnetic insulators of 3d metals, HSE06 missed the measured gap, mostly an edge of absorption, by 0.7 eV on average, and was usually too wide.", "The remaining notes are on the crystal's structure and ground state.", "In our tests on five chlorides and bromides, the gap in r²SCAN with a U was up to 1.5 eV too narrow. We have tested no fluoride, whose gap may be several eV too narrow.", "r²SCAN+U can choose the wrong magnetic order, or give one to a crystal that really has none."], "caution": "The crystal's structure or ground state is in some doubt; see the notes after the results.", "values": {"refractive_index_at_long_wavelengths": 1.51, "electronic_permittivity": 2.28, "refractive_index_at_589_nm": 1.53, "refractive_index_at_589_nm_by_polarisation": {"along a": 1.53, "along b": 1.52, "along c": 1.54}, "birefringence_at_long_wavelengths": 0.015, "birefringence_at_589_nm": 0.017, "abbe_number": 31, "onset_of_direct_absorption_at_1_per_μm_eV": 5.1, "onset_above_band_gap_eV": 0.07, "onset_of_direct_absorption_at_10_per_μm_eV": 5.53, "direct_absorption_at_589_nm_per_μm": 0, "efficiency_of_an_ideal_solar_cell_0.5_μm_thick_by_direct_absorption_percent": 0.0}, "measured": ["Measured on FeF3 (rhombohedral, R-3c): refractive index 1.54 (single crystal, at 525 nm).", "Measured on FeF3 (R-3c): refractive index 1.541 (at 589 nm, in the basal plane).", "Measured on FeF3 (R-3c): refractive index 1.552 (at 589 nm, along c)."], "structure": {"cell": {"a": 7.43, "b": 12.749, "c": 7.531}, "sites": [["Fe", "4a", 0, 0, 0], ["Fe", "8d", 0.25, 0.25, 0], ["F", "4c", 0, 0.0346, 0.25], ["F", "8f", 0, 0.2835, 0.0417], ["F", "8g", 0.2181, 0.7218, 0.25], ["F", "16h", 0.1836, 0.105, 0.5399]], "relaxed_in": "r²SCAN+U (U = 2.5 eV on Fe)", "starting_structure": "a calculated one from the Materials Project"}, "ground_state": {"method": "r²SCAN+U", "program": "dft", "energy_above_hull_meV_per_atom": 16, "magnetic_order": "antiferromagnetic"}, "notes_on_the_results": {"notes": ["Every transition is moved up by 1.28 eV, which makes the least direct gap 5.05 eV, as in HSE06. That is also its band gap, to within 0.02 eV.", "The transition across r²SCAN+U's least direct gap is weak: its Kane energy 2|p|²/m is 0.02 eV, as a mean over polarisations (0.00 along a, 0.04 along b and 0.02 along c). Several states lie at each end, and the Kane energy is summed over those at one end. The first transition at that point whose mean Kane energy is 1 eV or more lies 1.20 eV higher.", "Some polarisation reaches 1 per μm at 5.06 eV, and at 5.14 eV all of them do, a spread of 0.08 eV. By axis, it is first reached at 5.14 eV along a, 5.06 eV along b and 5.11 eV along c. In between, the strongest absorption falls back to 1.7 per μm, at 5.14 eV.", "Up to 12 eV, the mean ε₂, smoothed by 0.1 eV, has peaks of 4.2 at 6.6 eV and 1.1 at 9.4 eV.", "The remaining notes are on the crystal's structure and ground state.", "The crystal lies 16 meV per atom above another structure of this formula, a measured one (COD 1000476) in space group R-3c.", "A non-collinear magnetic order, of which none was calculated, is likely to be lower."]}, "run_times": {"this_property": ["HSE06 single point with band energies (48 atoms, 8 k-points, bands at 4 k-points, spin-polarised): 2.0 min on 32 vCPUs (Intel Xeon).", "r²SCAN+U single point with independent-particle optics (48 atoms, 75 k-points, 431 bands, k·p interpolation between the k-points, spin-polarised): 5.9 min on 16 vCPUs (Intel Xeon).", "r²SCAN+U single point with independent-particle optics (48 atoms, 75 k-points, 1 k-point for the optics, 145 empty bands, spin-polarised): 2.9 min on 16 vCPUs (Intel Xeon).", "Together these used 3.4 vCPU-hours."]}}